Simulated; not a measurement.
{"formula": "Na6NpO6", "space_group": "R-3", "property": "magnetic ground state among collinear orders", "method": {"name": "r²SCAN", "program": "dft", "known_error": "On compounds of Ce, Yb and the actinides in our tests, it told rightly whether a magnet has a net moment or is an antiferromagnet in 29 of 41, and gave moments to 30 of 43 that have no magnetic order."}, "notes": ["The moments are spins alone, and a site's is that within a sphere whose radius is about 0.4 of its atom's shortest bond.", "The values with spin–orbit coupling rest on a further run, with no atom moved and the spins started along c. All the others leave it out. A small change in an actinide's spin doesn't show that the coupling matters little.", "A partly filled 5f shell has several states in r²SCAN, and a calculation can end in one that is up to 0.1 eV per atom above the lowest, with another gap and another ranking of the magnetic orders.", "The moments on neptunium are the spins alone, without the orbital moment, which opposes the spin and is usually as large or larger. The real moments on neptunium, and their order, may be quite different, or they may vanish.", "r²SCAN puts the filled 5f levels of neptunium too high and the empty ones too low, so the real gap may be much wider than r²SCAN's, as it was by 1.5 to 2 eV in our tests of three dioxides.", "With spin–orbit coupling a gap in r²SCAN is usually too narrow, so it needn't be nearer the real one than the gap without."], "caution": "Some of these results are doubtful; see the notes after them.", "structure": {"cell": {"a": 9.034, "c": 7.638}, "sites": [["Na", "18f", 0.0429, 0.2606, 0.6696], ["Np", "3a", 0, 0, 0], ["O", "18f", 0.0483, 0.2078, 0.159]], "relaxed_in": "r²SCAN", "starting_structure": "a guess, made by putting other elements into another crystal's structure, and relaxing or resizing it with learned potentials"}, "values": {"magnetic_order": "ferromagnetic", "kind_of_order_is_decided_in_this_method": false, "net_moment_μB_per_formula_unit": 1.0, "magnetisation_T": 0.065, "site_moments_μB": {"Np": 1.05, "O": -0.05}, "with_spin_orbit": {"sizes_of_spin_moments_μB": {"Np": 0.97}, "net_spin_moment_μB_per_formula_unit": 0.95}, "without_it_on_the_same_k_points": {"sizes_of_spin_moments_μB": {"Np": 1.05}, "net_spin_moment_μB_per_formula_unit": 1.0}, "list_of_orders": [{"order": "spins opposed in half of the Np–Np pairs at 5.80 Å", "energy_meV_per_magnetic_atom": -0.2}, {"order": "spins opposed in 1/3 of the Np–Np pairs at 5.80 Å", "energy_meV_per_magnetic_atom": -0.2}, {"order": "spins opposed in 2/3 of the Np–Np pairs at 5.80 Å", "energy_meV_per_magnetic_atom": -0.1}, {"order": "parallel spins", "energy_meV_per_magnetic_atom": 0}, {"order": "spins opposed in all of the Np–Np pairs at 5.80 Å", "energy_meV_per_magnetic_atom": 0.1}]}, "ground_state": {"method": "r²SCAN", "program": "dft", "energy_above_hull_meV_per_atom": 0}, "notes_on_the_results": {"notes": ["By their coarse meshes of k-points, the list's energies can be several meV off.", "The lowest orders that were compared lie within 1 meV per magnetic atom of each other, so in this method the crystal would order only below about 10 K, if at all, unless other pairs of spins couple more strongly.", "The magnetic order is undecided, since the lowest states are too close to rank with confidence. One of them has opposed spins and no net moment, and the values are for another.", "No state is clearly lower than this one, of those found from six collinear starts. The list's distances and energies, per Np, are from rougher runs with fewer k-points, on the structure relaxed from parallel spins. With the full k-points, and relaxed only where that promised a gain, the best other state lies 0.3 meV per Np lower. That is so slight that parallel spins are shown by convention. The gap depends on the order: in r²SCAN and on the same k-points, another state, with opposed spins and no net moment, has a gap that is 0.05 eV wider. The list leaves out the state without moments, which lies at +659."]}}